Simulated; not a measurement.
{"property": "core-level binding energies and their shifts (XPS)", "molecule": "InCp", "molecule_name": "(cyclopentadienyl)indium", "structure_from": "One conformer of a single free molecule, which r²SCAN+rVV10 in our DFT code relaxed from the learned potential OrbMol's. Some such vapours are largely dimers, and some of these compounds may never have been made.", "series": ["Core levels of compounds of In, as free molecules, changing the ligands"], "definition": "A binding energy is the energy that takes one electron out of that atom's core shell, with the other electrons relaxed and the nuclei held, as in the main line of an X-ray photoelectron spectrum (XPS). It counts from the vacuum level. A shift is this line less the other, so that a positive one is a higher binding energy. Its initial-state part is the change in the depth of the shell's Kohn–Sham level without a hole, and its final-state part is the rest, which is negative where the hole is better screened. Satellites, multiplets and vibrations are left out.", "method": "Plane-wave PAW DFT in VASP 6.6.1, in r²SCAN, HSE06, RPBE and PBEsol, all on that one structure, with a cutoff of 450 eV, real-space projectors, Gaussian smearing of 0.05 eV and a cube 15 Å wide, with the Coulomb kernel cut off. The PAW files are In_d, C and H. Each energy is the difference of two self-consistent total energies, with and without the hole (ΔSCF). The hole is spherical and has no spin, and the rest of the core is frozen. The runs have no spin. The electron leaves the molecule. With a hole the bands' fillings are held, with few or no empty bands, so VASP's warnings of too few bands and of their order are expected. The energy is minimised until a step gains under 3 meV, or for at most 40 steps (twice, if those still gain over 30), in PBEsol from the ground state's orbitals, and then in each other functional from the last one's. That aims at the state which grows out of the ground state, though where the hole pulls an empty level down, electrons can drift into it. Charges are Bader's, from critic2, and count the hole's own. They're only a rough guide to a shift, since a hole makes its atom's basin swell, and the border between two atoms of one element moves easily.", "scale": "The calculation gives only differences, so each functional is made to match one measured line of each element, which no shift depends on: In 3d5/2 at 443.9 eV from the Fermi level in indium (as given by the X-Ray Data Booklet), with HSE06 made to match r²SCAN on InMe3 gas instead; C 1s at 290.84 eV in CH4 gas (as given by Wang and Chong, 2025). ", "known_errors": "Our lab check was on free molecules. r²SCAN missed 90 measured shifts between two gases or two atoms of one by 0.14 eV on average, or 7% of their mean size (HSE06 by 0.16 eV, RPBE by 0.21 eV and PBEsol by 0.17 eV), and by 0.8 at most, and had the right sign in 86 of the 86 of 0.2 eV or more. That met our own marks. It didn't cover all of this molecule's elements. The scale of In is set in a metallic crystal, and carries over to other materials less well. On such scales r²SCAN's binding energies of gases were off from measurements by -0.1 to +0.1 eV for Sn, -1.2 to -0.3 eV for Ti, -1.1 to -0.3 eV for Cr, +0.3 to +0.4 eV for Fe and +0.2 to +0.9 eV for Co (at most 0.3%), and no other element was tested. A distance between such a line and another element's has that error too, and shifts between like compounds should be surer. On the molecules by which we chose the PAW files, r²SCAN's shifts differed on average from those of all-electron PySCF, whose whole core relaxes, by 0.04 eV for In (2%; 3 molecules; 0.08 eV in the final-state part alone) and 0.05 eV for C (1%; 10 molecules; 0.03 eV in the final-state part alone). A line also depends on its structure: bonds 0.02 Å shorter moved one molecule's Hf 4f by 0.22 eV.", "second_code": "PySCF repeated the shifts on the same structures, also with a spherical hole that has no spin, but always in the line's own shell, and with the whole core relaxed. Its r²SCAN has all electrons, scalar relativity (X2C), and Dyall's triple-zeta basis, with its core functions on the hole's atom. That missed 84 of our check's measured shifts by 0.14 eV on average, or 7%, where VASP's r²SCAN missed them by 0.13.", "lines": [{"line": "In 3d5/2", "atom": "In1", "which_is": "In bonded to 5 C", "atoms_like_it_with_itself": 1, "bond_lengths_ang": {"C": [2.61, 2.61, 2.61, 2.61, 2.61]}, "binding_energy_eV": {"r²SCAN": 450.65, "HSE06": 450.64, "RPBE": 450.52, "PBEsol": 450.65}, "shifts": [{"from": "free InMe3's In bonded to 3 C", "eV": {"r²SCAN": 0.15, "HSE06": 0.15, "RPBE": 0.13, "PBEsol": 0.15}, "initial-state_part_in_r²SCAN_eV": 0.11, "final-state_part_in_r²SCAN_eV": 0.04}], "that_shift_in_PySCF": {"eV": {"r²SCAN": 0.13}}, "in_r²SCAN": {"bader_charge_without_and_with_the_hole_e": [0.52, 1.07]}}, {"line": "C 1s", "atom": "C2", "which_is": "C bonded to H, 2 C and In", "atoms_like_it_with_itself": 5, "bond_lengths_ang": {"H": [1.08], "C": [1.42, 1.42], "In": [2.61]}, "binding_energy_eV": {"r²SCAN": 289.87, "HSE06": 289.88, "RPBE": 289.76, "PBEsol": 289.97}, "shifts": [{"from": "free CH4's C bonded to 4 H", "eV": {"r²SCAN": -0.97, "HSE06": -0.96, "RPBE": -1.08, "PBEsol": -0.87}, "initial-state_part_in_r²SCAN_eV": 0.61, "final-state_part_in_r²SCAN_eV": -1.58}], "that_shift_in_PySCF": {"eV": {"r²SCAN": -0.99}}, "in_r²SCAN": {"bader_charge_without_and_with_the_hole_e": [-0.21, -1.29]}}], "agreement_of_the_functionals": {"shifts_whose_sign_they_agree_on": 2, "shifts_whose_sign_they_disagree_on": 0, "their_mean_span": "0.12 eV, or 21% of the shifts' mean size"}, "structure": {"about": "In Å. The atoms with lines are numbered.", "atoms": ["In1 0.00 0.00 0.00", "C2 -1.09 1.26 -2.01", "C 1.16 1.56 -1.74", "C -0.10 2.14 -1.49", "C -0.43 0.14 -2.57", "C 0.96 0.33 -2.40", "H 2.12 1.99 -1.48", "H -0.29 3.09 -1.02", "H -2.16 1.43 -1.99", "H -0.91 -0.69 -3.06", "H 1.74 -0.34 -2.75"]}, "run_times": ["a molecule's ground state and core hole in PySCF, in r²SCAN, 2 runs (11 atoms): 121 to 128 s each on 16 vCPUs (AMD EPYC, Intel Xeon)."]}